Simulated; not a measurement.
{"formula": "WSe2", "space_group": "P6_3mc", "property": "lattice thermal conductivity", "of": {"temperature_K": 300}, "method": {"name": "the phonons' Boltzmann equation with three-phonon, four-phonon and isotope scattering, and wave-like tunnelling between branches, on forces from r²SCAN+rVV10", "program": "The DFT code, phono3py 4.13 and FourPhonon 1.3, with our own scripts for the force constants", "known_error": "In our test of r²SCAN+rVV10 near 300 K on 14 crystals of layers or chains, and none of molecules, it was typically a factor of 1.4 from the measured value, and mostly too high."}, "notes": ["The conductivity is a mean over directions, for the perfect lattice as it is at 0 K, whether or not that survives to this temperature.", "The force constants were fitted to the forces in 90 randomly displaced supercells, with Born charges found by perturbation theory with r²SCAN.", "Across weak bonds the value is the least sure: in three layered crystals, other random supercells moved it by 11 to 24%, and the ratio of the best direction to the worst by up to 37%.", "The strongest bonds set the cubic forces' share, which says little of a loosely held atom.", "The carriers' medians are weighted by the heat that each mode carries, and that of the free path needn't be the product of the other two. These medians follow whichever modes still carry the heat, so more scattering can raise them.", "The carriers' speed along a direction is only its part that way, and the figures that name no direction are of the mean.", "Branches are counted from the lowest at each wavevector.", "The phonons' mesh has 675 wavevectors, and a listed mode's share of the heat is that of all its equivalent wavevectors together. The modes nearest Γ also stand for the longer waves that the mesh misses, so their shares, and those of the lowest frequencies, depend on the mesh.", "The grains' walls are taken to scatter every phonon. The values by axis within one grain include tunnelling.", "An element's sites are numbered in the order in which the structure lists them.", "Wavevectors q are in the reciprocal axes of the conventional cell.", "The values leave out spin–orbit coupling.", "The remaining notes are on the crystal's structure and ground state.", "The gap in r²SCAN+rVV10 is typically 20 to 30% too narrow, by our tests."], "caution": "Some of these results are doubtful; see the notes after them.", "structure": {"cell": {"a": 3.303, "c": 26.5}, "sites": [["W", "2b", "1/3", "2/3", 0], ["W", "2b", "1/3", "2/3", 0.2517], ["Se", "2a", 0, 0, 0.0628], ["Se", "2a", 0, 0, 0.4372], ["Se", "2b", "1/3", "2/3", 0.6889], ["Se", "2b", "1/3", "2/3", 0.8145]], "relaxed_in": "r²SCAN+rVV10", "starting_structure": "a calculated one from the Open Quantum Materials Database"}, "values": {"conductivity_W_per_m_K": 38, "conductivity_by_axis_W_per_m_K": {"a": 57, "b": 57, "c": 1.5}, "isotopically_pure_conductivity_W_per_m_K": 41, "conductivity_in_100_nm_grains_W_per_m_K": 15, "conductivity_by_axis_within_one_100_nm_grain_W_per_m_K": {"a": 23, "b": 23, "c": 0.52}, "frequency_below_which_heat_is_carried_in_100_nm_grains_cm-1": {"50%": 79, "90%": 120}, "percent_of_heat_by_the_lowest_three_branches_in_100_nm_grains": 26, "lattice_thermal_diffusivity_mm2_per_s": 21, "isochoric_heat_capacity_MJ_per_m3_K": 1.84, "heat_carriers": {"median_free_path_nm": 170, "median_speed_km_per_s": 2.6, "median_lifetime_ps": 49, "percent_of_heat_capacity_that_carries_half_the_heat": 3.6}, "heat_carriers_along_the_best_direction": {"median_speed_km_per_s": 2.3, "median_lifetime_ps": 49, "percent_of_heat_capacity_that_carries_half_the_heat": 2.3}, "heat_carriers_along_the_worst_direction": {"median_speed_km_per_s": 1.1, "median_lifetime_ps": 98, "percent_of_heat_capacity_that_carries_half_the_heat": 0.09}, "frequency_below_which_heat_is_carried_cm-1": {"50%": 70, "90%": 107}, "percent_of_heat_by_frequency_cm-1": {"0 to 40": 20, "40 to 60": 16, "60 to 80": 29, "80 to 100": 19, "100 to 120": 11, "over 120": 4}, "percent_of_heat_by_branch": {"1": 10, "2": 7, "3": 8, "4": 7, "5": 8, "6": 7, "7 to 36": 54}, "modes_that_carry_the_most_heat": [{"branch": 9, "at": "q = (1/15, 0, 1/3)", "equivalent_wavevectors": 12, "frequency_cm-1": 37, "speed_km_per_s": 4.5, "lifetime_ps": 110, "percent_of_heat": 3.3}, {"branch": 9, "at": "q = (1/15, 0, 0)", "equivalent_wavevectors": 6, "frequency_cm-1": 37, "speed_km_per_s": 4.5, "lifetime_ps": 120, "percent_of_heat": 2.2}, {"branch": 10, "at": "q = (1/15, 0, 1/3)", "equivalent_wavevectors": 12, "frequency_cm-1": 38, "speed_km_per_s": 4.4, "lifetime_ps": 81, "percent_of_heat": 1.6}, {"branch": 9, "at": "q = (1/15, 1/15, 1/3)", "equivalent_wavevectors": 12, "frequency_cm-1": 62, "speed_km_per_s": 4.0, "lifetime_ps": 67, "percent_of_heat": 1.4}, {"branch": 9, "at": "q = (2/15, 0, 1/3)", "equivalent_wavevectors": 12, "frequency_cm-1": 70, "speed_km_per_s": 3.9, "lifetime_ps": 78, "percent_of_heat": 1.3}, {"branch": 10, "at": "q = (2/15, 1/15, 1/3)", "equivalent_wavevectors": 24, "frequency_cm-1": 87, "speed_km_per_s": 3.1, "lifetime_ps": 53, "percent_of_heat": 1.2}, {"branch": 10, "at": "q = (2/15, 0, 1/3)", "equivalent_wavevectors": 12, "frequency_cm-1": 70, "speed_km_per_s": 3.9, "lifetime_ps": 80, "percent_of_heat": 1.2}, {"branch": 12, "at": "q = (2/15, 1/15, 1/3)", "equivalent_wavevectors": 24, "frequency_cm-1": 88, "speed_km_per_s": 3.2, "lifetime_ps": 49, "percent_of_heat": 1.2}], "heat_capacity_weighted_anharmonic_linewidth_percent_of_frequency": 0.22, "cubic_forces_at_classical_thermal_displacements_percent_of_harmonic": 12, "four_phonon_percent_of_heat_carrying_phonons_scattering": 2, "tunnelling_percent_of_conductivity": 0}, "measured": ["Measured on WSe2 (P63/mmc): thermal conductivity 40 W/(m K) (in the basal plane, 295 K, time-domain thermoreflectance).", "Measured on WSe2 (phase not stated): thermal conductivity 40 W/(m K) (in the basal plane, 298 K, two-dimensional sample).", "Measured on WSe2 (P63/mmc): thermal conductivity 2.45 W/(m K) (along c, 295 K, time-domain thermoreflectance).", "Measured on WSe2 (phase not stated): thermal conductivity 0.05 W/(m K) (along c, record low value, not typical of bulk crystal).", "Measured on WSe2 (P63/mmc): thermal conductivity 2.2 W/(m K) (along c, 295 K, time-domain thermoreflectance)."], "ground_state": {"method": "r²SCAN+rVV10", "program": "dft", "energy_above_hull_meV_per_atom": 5, "magnetic_order": "none"}, "notes_on_the_results": {"notes": ["The conductivity would be 3% higher without four-phonon scattering, and 20% lower in the relaxation-time approximation.", "Our own correction for the longest sound waves, which phono3py's mesh samples poorly, gives 5% of the conductivity.", "By the fitted force constants, the lowest optical mode at Γ is 10 cm⁻¹, moving the atoms mostly perpendicular to c, with 54% of its kinetic energy on W (27% on W2 and 27% on W1) and 46% on Se (12% on Se4 and 12% on Se3); and the lowest mode of the waves that double the cell, at A, is 6 cm⁻¹, moving the atoms mostly perpendicular to c, with 54% of its kinetic energy on W (27% on W2 and 27% on W1) and 46% on Se (12% on Se3 and 12% on Se4). Under 40 cm⁻¹ the fit can be off by tens of cm⁻¹, and can hide a weak instability. A mode can be low because its atoms are heavy, so these shares needn't show which atom is held most loosely.", "In its harmonic spectrum, by frozen waves, a mode at Γ or on the zone's boundary is too soft, beside the calculation's noise, to be sure of its frequency or that it's real.", "The remaining notes are on the crystal's structure and ground state.", "The crystal lies 5 meV per atom above another structure of this formula, a measured one (COD 9012193) in space group P6_3/mmc."]}, "run_times": {"this_property": ["Drawing of randomly displaced supercells: 1 s on 4 vCPUs (AMD EPYC).", "r²SCAN+rVV10 single point, 94 runs: from 10 s (36 atoms, 9 k-points) to 51 s (60 atoms, 10 k-points) on 16 vCPUs, summing to 39 min.", "r²SCAN DFPT permittivity and Born charges with their ground state (12 atoms, 64 k-points, 242-point k-mesh for the density and further k-points of its own for the field's response): 61 s on 16 vCPUs (AMD EPYC).", "phono3py and FourPhonon, phonon Boltzmann transport with three-phonon scattering and randomly sampled four-phonon processes, after a fit of force constants to given forces (12 atoms, 675 three-phonon q-points): 3.8 min on 16 vCPUs (AMD EPYC).", "Together these used 12 vCPU-hours."]}}